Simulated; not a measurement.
{"material": "amorphous SiO₂/largely crystalline HfO₂ with an oxide layer of Tl, at 3.6×10¹⁴ cations/cm²", "family": "thinner and thicker dipole layers between amorphous silica and largely crystalline hafnia", "design": {"dopant": "Tl", "codopant": null, "share": 50, "cations": 4}, "added_cations_1e14_per_cm2": {"Tl": 3.63}, "method": "Learned potentials made this structure. NEP89 quenched the two films, and PET-MAD relaxed them, and then, with every mass set to 25 u, melted the middle of the stack at 5000 K, held it at 3200 K for 4.5 ps, cooled it to 1400 K in 9 ps and then to 100 K, and relaxed it. r²SCAN at 500 eV (PAW, Γ point, dipole correction) then relaxed it for up to 12 steps, towards 0.12 eV/Å. Atoms tagged 0 stayed where the potentials put them, and those tagged 2 moved as one body. The undoped stacks' and crystalline oxides' values were calculated beforehand in the DFT code, with the same PAW files. A threshold shift is the vacuum step of a blank, which is the same stack with a layer of HfO₂, less this stack's. The blank's layer has as many cations as this one. What HSE06 adds to the blank is taken from a blank with eight. No cell was tested for whether bonds still join the silica to the hafnia.", "check_against_measurements": "At this dose the method failed its check. With La, Al and Y, mean shifts from the blank were 0.165 V off, where predicting no shift gives 0.166, though the three came out in the measured order. From the stack with no layer, which wasn't the check's zero, they were 0.05 V off. The measured values were interpolated or scaled from other doses, and the other elements and quantities are unchecked at this one. No measured shift was compared for Tl.", "limits": "There is no silicon channel, gate metal or fixed charge, and the layer was put at the interface by hand. The potentials have no explicit long-range electrostatics. PET-MAD's energies favour large dipoles more than r²SCAN's do, so it probably exaggerates differences between layers. The slab's free faces can set its gap. The melt's height is fixed by an assumed volume for each oxide, which the added thickness mostly repeats.", "note": "This is one small glass. Its step scatters from glass to glass by 0.6 to 1.2 V, depending on the layer, so only the mean of many is a prediction. A state's shares are as the DFT code divides it among the atoms, and another division would give other shares.", "zero_of_the_shifts": "The blank only adds HfO₂ to HfO₂, which should shift nothing, yet its vacuum step lies 0.21 ± 0.05 V from that of the stack with no layer, for an unknown cause. So the zero of these shifts is unsure by about that much, and those from the blank were mostly more negative than the measured ones.", "threshold_shift_of_all_cells_V": {"mean": -0.675, "standard_error": 0.078, "cells": 127, "mean_from_the_stack_with_no_layer": -0.463}, "r2SCAN": {"vacuum_step_hafnia_less_silica_eV": -0.304, "slab_gap_eV": 3.706, "highest_filled_state_shares": {"O": 0.96, "Si": 0.0, "Hf": 0.04, "Tl": 0.0}, "lowest_empty_state_shares": {"O": 0.39, "Si": 0.05, "Hf": 0.05, "Tl": 0.51}, "threshold_shift_V": -1.07, "largest_force_left_eV_per_angstrom": 0.293, "dopants": {"Tl": {"effective_coordination_number": 3.57, "oxygen_bond_angstrom": 2.616, "share_of_its_oxygens_on_Si": 0.5, "share_of_its_oxygens_on_Hf": 0.93}}, "Si_O_Si_bridges": 41, "oxygens_on_one_Si": 14, "O_O_bonds": 0}, "structure_from_the_learned_potentials": {"cell_angstrom": [10.5, 10.5, 28.0], "elements": "O O O O Si O Si O O O O O Si O O Si Si Si O Si Si O O O Si O Si O O Si O O O Si O O O O O Si Si O O Si O O O O O Si Si O O O O O O Si Si O Si O O O Si Si O O Si O O Si O Hf Hf O O O O O O O O O O O O Hf O O Hf Hf O O O Hf Hf O O Hf O Hf Hf O Hf Hf Hf Hf O O Hf O Hf O O O O O O O O O O Hf O O O O Hf Hf Hf Hf O O O O Hf O Hf O O Hf O O Tl O Tl Tl O Tl", "tags": "010011110010000101000110111100010010000011101100100010111111000110101101212112222211122112221222111211121121112222121111211121222112122222212111111111", "positions_angstrom": [[7.958, 3.794, 7.769], [6.025, 8.475, 10.17], [5.118, 6.359, 5.469], [9.864, 5.05, 6.218], [2.936, 9.685, 9.75], [0.981, 2.832, 10.072], [4.581, 4.406, 10.283], [6.108, 1.942, 11.602], [9.252, 0.925, 7.92], [0.346, 1.408, 5.787], [4.227, 3.773, 11.733], [6.62, 9.999, 7.783], [1.799, 3.466, 8.731], [5.679, 4.941, 7.558], [5.818, 0.955, 5.61], [8.787, 7.678, 12.205], [1.825, 1.175, 6.465], [7.036, 0.636, 11.706], [1.164, 7.209, 6.676], [4.845, 2.131, 6.16], [5.746, 4.946, 5.925], [6.008, 3.776, 9.788], [5.629, 3.115, 13.867], [1.703, 10.051, 6.47], [0.846, 1.275, 10.654], [5.055, 5.993, 10.573], [6.4, 6.949, 10.569], [7.231, 7.136, 11.978], [5.318, 7.782, 7.798], [0.31, 5.913, 7.25], [3.46, 8.271, 6.124], [2.199, 0.581, 10.115], [8.858, 8.914, 8.949], [5.643, 9.071, 8.732], [9.114, 9.26, 11.972], [2.117, 8.838, 8.549], [7.311, 4.863, 5.46], [4.976, 3.59, 5.408], [1.847, 2.175, 7.753], [2.095, 8.552, 6.95], [8.955, 7.334, 9.386], [9.805, 9.996, 14.332], [7.847, 0.869, 18.721], [9.296, 1.217, 6.291], [9.297, 7.279, 13.675], [3.279, 4.049, 9.329], [4.357, 10.012, 9.05], [9.771, 6.56, 8.275], [7.511, 6.561, 9.444], [6.4, 3.652, 8.242], [5.002, 7.804, 6.198], [8.697, 2.614, 5.714], [9.597, 7.086, 10.883], [8.28, 0.032, 5.741], [7.552, 0.37, 10.169], [8.344, 1.028, 12.644], [3.246, 9.066, 11.231], [8.849, 0.019, 9.222], [9.091, 3.95, 17.053], [6.112, 9.495, 17.425], [6.719, 10.214, 6.145], [3.318, 1.574, 5.887], [5.481, 2.404, 7.67], [0.496, 0.937, 12.269], [6.127, 7.915, 16.892], [8.514, 4.124, 6.272], [10.132, 0.421, 10.081], [6.064, 8.851, 5.521], [4.936, 2.541, 12.536], [6.084, 10.048, 12.511], [1.253, 4.799, 7.982], [9.672, 0.055, 12.826], [6.306, 2.45, 20.768], [3.09, 8.374, 15.787], [7.77, 2.448, 22.16], [1.13, 8.986, 16.095], [4.973, 7.577, 15.835], [1.052, 5.951, 20.771], [1.053, 9.455, 20.768], [1.055, 2.454, 20.778], [9.028, 9.464, 20.57], [3.817, 7.704, 22.527], [4.154, 10.223, 15.188], [5.08, 0.93, 18.967], [9.197, 5.543, 17.506], [6.623, 4.196, 22.59], [3.78, 9.465, 20.571], [7.975, 9.423, 18.509], [2.77, 1.798, 17.215], [3.815, 4.202, 22.537], [5.193, 7.699, 21.061], [7.775, 5.947, 22.159], [3.049, 8.337, 13.781], [1.378, 7.703, 22.58], [9.031, 2.451, 20.578], [5.187, 0.701, 21.06], [4.301, 0.528, 17.171], [4.254, 4.423, 15.932], [8.265, 3.694, 15.655], [10.437, 0.704, 21.062], [9.577, 9.429, 17.348], [4.228, 5.471, 17.595], [1.056, 9.475, 18.091], [6.628, 7.698, 22.586], [0.868, 5.927, 17.838], [4.149, 9.914, 13.07], [7.775, 9.452, 22.157], [1.348, 2.699, 18.42], [7.697, 7.92, 16.335], [0.617, 0.782, 18.872], [2.525, 5.951, 22.157], [6.302, 9.45, 20.771], [2.524, 2.452, 22.165], [9.063, 4.202, 22.534], [0.238, 4.281, 19.056], [1.371, 0.701, 22.589], [7.854, 7.577, 19.104], [5.822, 2.139, 16.746], [2.479, 4.471, 18.084], [6.456, 5.401, 16.814], [9.062, 0.7, 22.535], [0.56, 7.657, 18.847], [5.524, 4.28, 18.953], [7.348, 5.748, 18.649], [6.62, 0.701, 22.586], [5.556, 7.079, 18.291], [3.813, 0.704, 22.533], [1.374, 4.205, 22.592], [10.44, 7.704, 21.058], [6.571, 2.298, 18.673], [9.726, 8.213, 15.568], [10.439, 4.2, 21.066], [2.703, 6.783, 17.1], [9.03, 5.953, 20.574], [9.067, 7.705, 22.527], [3.782, 5.948, 20.574], [2.524, 9.455, 22.155], [3.78, 2.456, 20.579], [5.187, 4.197, 21.065], [0.275, 6.532, 15.913], [6.304, 5.946, 20.775], [6.15, 3.789, 15.652], [8.035, 3.616, 18.262], [3.839, 1.368, 12.837], [2.259, 6.908, 11.992], [0.018, 3.156, 16.879], [10.1, 4.852, 14.046], [2.434, 2.99, 14.999], [3.078, 9.509, 17.626], [7.56, 0.538, 15.281]]}, "structure_after_r2SCAN": {"cell_angstrom": [10.5, 10.5, 28.0], "elements": "O O O O Si O Si O O O O O Si O O Si Si Si O Si Si O O O Si O Si O O Si O O O Si O O O O O Si Si O O Si O O O O O Si Si O O O O O O Si Si O Si O O O Si Si O O Si O O Si O Hf Hf O O O O O O O O O O O O Hf O O Hf Hf O O O Hf Hf O O Hf O Hf Hf O Hf Hf Hf Hf O O Hf O Hf O O O O O O O O O O Hf O O O O Hf Hf Hf Hf O O O O Hf O Hf O O Hf O O Tl O Tl Tl O Tl", "tags": "010011110010000101000110111100010010000011101100100010111111000110101101212112222211122112221222111211121121112222121111211121222112122222212111111111", "positions_angstrom": [[7.958, 3.794, 7.769], [6.055, 8.49, 10.16], [5.118, 6.359, 5.469], [9.864, 5.05, 6.218], [2.933, 9.701, 9.734], [0.972, 2.844, 10.056], [4.576, 4.444, 10.239], [6.164, 1.973, 11.502], [9.252, 0.925, 7.92], [0.346, 1.408, 5.787], [4.228, 3.8, 11.671], [6.62, 9.999, 7.783], [1.799, 3.466, 8.731], [5.679, 4.941, 7.558], [5.818, 0.955, 5.61], [8.795, 7.703, 12.181], [1.825, 1.175, 6.465], [7.101, 0.682, 11.676], [1.164, 7.209, 6.676], [4.845, 2.131, 6.16], [5.746, 4.946, 5.925], [6.012, 3.815, 9.775], [5.744, 3.228, 13.702], [1.703, 10.051, 6.47], [0.886, 1.275, 10.614], [5.055, 6.028, 10.534], [6.413, 6.96, 10.559], [7.246, 7.132, 11.968], [5.318, 7.782, 7.798], [0.31, 5.913, 7.25], [3.46, 8.271, 6.124], [2.267, 0.638, 10.077], [8.858, 8.914, 8.949], [5.643, 9.071, 8.732], [9.087, 9.285, 11.918], [2.117, 8.838, 8.549], [7.311, 4.863, 5.46], [4.976, 3.59, 5.408], [1.847, 2.175, 7.753], [2.095, 8.552, 6.95], [8.958, 7.338, 9.382], [9.93, 9.973, 14.226], [8.085, 1.134, 18.46], [9.296, 1.217, 6.291], [9.355, 7.308, 13.625], [3.284, 4.062, 9.283], [4.357, 10.012, 9.05], [9.771, 6.56, 8.275], [7.516, 6.564, 9.432], [6.4, 3.652, 8.242], [5.002, 7.804, 6.198], [8.697, 2.614, 5.714], [9.607, 7.097, 10.869], [8.28, 0.032, 5.741], [7.643, 0.432, 10.145], [8.393, 1.076, 12.626], [3.226, 9.08, 11.195], [8.909, 0.01, 9.221], [9.317, 4.358, 16.746], [6.283, 9.74, 17.167], [6.719, 10.214, 6.145], [3.318, 1.574, 5.887], [5.481, 2.404, 7.67], [0.502, 0.962, 12.206], [6.295, 8.155, 16.674], [8.514, 4.124, 6.272], [10.267, 0.32, 9.997], [6.064, 8.851, 5.521], [5.004, 2.587, 12.438], [6.151, 10.062, 12.393], [1.253, 4.799, 7.982], [9.684, 0.068, 12.757], [6.531, 2.707, 20.482], [3.246, 8.579, 15.676], [7.996, 2.704, 21.875], [1.284, 9.135, 15.954], [5.137, 7.741, 15.657], [1.278, 6.207, 20.486], [1.278, 9.712, 20.482], [1.281, 2.71, 20.492], [9.254, 9.72, 20.285], [4.042, 7.961, 22.241], [4.301, 10.352, 15.008], [5.328, 1.198, 18.682], [9.416, 5.922, 17.269], [6.848, 4.452, 22.304], [4.005, 9.721, 20.286], [8.12, 9.673, 18.302], [2.995, 2.066, 16.918], [4.04, 4.459, 22.252], [5.418, 7.955, 20.776], [8.001, 6.204, 21.874], [3.148, 8.415, 13.693], [1.603, 7.96, 22.294], [9.256, 2.708, 20.293], [5.412, 0.957, 20.774], [4.528, 0.782, 16.906], [4.497, 4.716, 15.661], [8.502, 4.172, 15.323], [10.662, 0.96, 20.777], [9.746, 9.641, 17.169], [4.496, 5.721, 17.363], [1.251, 9.715, 17.914], [6.853, 7.955, 22.3], [1.151, 6.16, 17.63], [4.24, 9.982, 12.965], [8.001, 9.709, 21.871], [1.583, 2.956, 18.15], [7.873, 8.092, 16.206], [0.798, 1.064, 18.575], [2.75, 6.207, 21.871], [6.528, 9.706, 20.486], [2.749, 2.708, 21.88], [9.288, 4.459, 22.248], [0.452, 4.519, 18.762], [1.596, 0.957, 22.304], [8.018, 7.862, 18.966], [6.091, 2.392, 16.463], [2.732, 4.682, 17.821], [6.637, 5.65, 16.614], [9.287, 0.956, 22.25], [0.742, 7.891, 18.61], [5.756, 4.516, 18.694], [7.572, 6.052, 18.424], [6.845, 0.957, 22.3], [5.765, 7.345, 18.103], [4.038, 0.96, 22.248], [1.6, 4.461, 22.306], [10.665, 7.96, 20.772], [6.809, 2.577, 18.399], [9.892, 8.255, 15.474], [10.664, 4.457, 20.78], [2.957, 7.051, 17.042], [9.255, 6.21, 20.288], [9.292, 7.961, 22.242], [4.008, 6.205, 20.288], [2.749, 9.712, 21.87], [4.005, 2.712, 20.294], [5.412, 4.454, 20.78], [0.624, 6.646, 15.672], [6.529, 6.203, 20.489], [6.359, 4.047, 15.386], [8.273, 3.895, 17.909], [3.904, 1.428, 12.74], [2.441, 6.882, 12.019], [0.219, 3.488, 16.568], [10.367, 4.941, 13.69], [2.682, 3.37, 14.771], [3.248, 9.816, 17.435], [8.966, 1.325, 15.732]]}, "run_times": ["melt and quench of 2 cells with the learned potential PET-MAD, 64 runs (150 atoms): 1,851 to 4,333 s each on 4 vCPUs (AMD EPYC, Intel Xeon).", "r²SCAN relaxation, 127 runs (150 atoms): 107 to 1,980 s each on 16 vCPUs (AMD EPYC, Intel Xeon).", "HSE06 single point, 4 runs (150 atoms): 478 to 861 s each on 16 vCPUs (AMD EPYC, Intel Xeon)."]}